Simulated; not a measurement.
{"material": "CuAu(101) on LiF(001) (rock salt structure)", "family": "metal films on oxides and halides", "design": {"metal": "CuAu(101)", "substrate": "LiF(001)"}, "interface": "CuAu(101) on LiF(001) (rock salt structure)", "metal_structure": "L1₀", "model": "A clean film on a clean face, at 0 K. It is strained to a common cell with at least six of its atoms to a layer, and never to a smaller one or a multiple of that, even where the two lattices match, so it usually meets the face at many different sites. The work of adhesion is the work to part them, or twice the metal's surface energy if that is less. The contact angle follows from it by the Young–Dupré equation.", "method": "r²SCAN+rVV10 with PAW at 450 eV, in the DFT code. The learned potential PET-MAD searched for the face's reconstruction and the film's placing, and DFT relaxed the lowest that it found, with the ceramic's lower half held and the film's outer layers rigid. There is no dipole correction. Each material's crystal and surface energy, and an insulator's band edges, were calculated once beforehand, and aren't among this design's timed runs.", "check_against_measurements": {"summary": "The work of adhesion was compared with published wetting, mostly read at second hand (Harding 1970, Ogino 1973, Li 1992, Gladkikh 2015, and others). Nearly all is of liquid drops, whose works were divided by 0.78, the median ratio of the liquids' measured tensions to the calculated surface energies. On 46 pairs, changes were 0.73 J/m² off, against 0.84 for predicting none, but changes of substrate alone were no better than predicting none, and Fe, Co and Ni on silica came out about 1 J/m² too low. So the least change is supported only for a change of metal. A single contact angle, fitted to all pairs, does better, at 0.60. Pairs that reacted in the laboratory were left out, though some are allowed here, such as Ti on MgO. The angle was not scored, and the height and the barrier are unchecked. Three pairs that were found later, on Y₂O₃ and BaTiO₃, were missed by 0.4 to 0.6 J/m², and leave those figures nearly as they are. Only 16 of the listed crystals were compared, so the rest are unchecked, as are films of Sb, Bi and compounds.", "properties": {"work of adhesion": {"bar": "missed, with an error in a change of 0.73 J/m² where at most 0.45 was allowed, and 73% of signs right where 80% were needed", "least_change_taken_as_resolved": "0.8 J/m²"}}, "failed": {"a work of adhesion's change between two substrates": "an error in a change of 0.68 J/m², against a bar of 0.45 and 0.60 for predicting no change"}}, "warnings": ["The film is perfectly ordered, and none of its elements is let gather at a face. Its contact angle is only formal."], "work_of_adhesion_J_per_m2": 0.39, "work_to_part_J_per_m2": 0.39, "work_to_part_before_sides_relax_J_per_m2": 0.4, "work_to_part_by_PET_MAD_J_per_m2": 0.19, "contact_angle_degrees": 136, "metal_surface_energy_J_per_m2": 1.41, "ceramic_surface_energy_mean_of_both_faces_J_per_m2": 0.54, "first_layer_above_highest_ceramic_atom_angstrom": 2.94, "first_layer_to_nearest_ceramic_atom": {"Au–F": {"least_angstrom": 3.06, "mean_angstrom": 3.18}, "Au–Li": {"least_angstrom": 3.11, "mean_angstrom": 3.2}, "Cu–F": {"least_angstrom": 2.88, "mean_angstrom": 3.22}, "Cu–Li": {"least_angstrom": 3.11, "mean_angstrom": 3.29}}, "in_the_top_angstrom_of_a_cell_of_the_bare_face": "1 F and 1 Li", "area_angstrom2": 78.9, "film_principal_strains": [0.0408, -0.0207], "angle_as_laid_between_film_shortest_in_plane_bond_and_face_shortest_repeat_degrees": 15.3, "k_mesh": [3, 3, 1], "electron_barrier_with_HSE06_edges_eV": 6.84, "ceramic_HSE06_gap_on_its_mesh_eV": 11.8, "barrier_range_over_the_middle_atoms_eV": 0.05, "barrier_definition": "The bulk's HSE06 conduction edge, lined up on the electrostatic potential at the slab's middle atoms, less the slab's r²SCAN+rVV10 Fermi level. The range is the span of those atoms' line-ups. That span is between single sites of a thin, relaxed slab, and isn't the mean's error. In 173 test designs the innermost atoms alone moved the mean by at most about 0.25 eV.", "bulk_HSE06_and_r2SCAN_edges_seconds_on_16_CPUs": 9, "crystals": ["CuAu is indexed in P4/mmm, with a = 2.845 Å, c = 3.533 Å, as DFT relaxed it. It started from the Crystallography Open Database's entry 9004223, which PET-MAD relaxed first."], "structure_relaxed_by_PET_MAD": {"cell_angstrom": [[2.81, 8.428, 0.0], [-8.428, 2.81, 0.0], [0.0, 0.0, 28.564]], "elements": ["F", "F", "F", "F", "F", "F", "F", "F", "F", "F", "Li", "Li", "Li", "Li", "Li", "Li", "Li", "Li", "Li", "Li", "F", "F", "F", "F", "F", "F", "F", "F", "F", "F", "Li", "Li", "Li", "Li", "Li", "Li", "Li", "Li", "Li", "Li", "F", "F", "F", "F", "F", "F", "F", "F", "F", "F", "Li", "Li", "Li", "Li", "Li", "Li", "Li", "Li", "Li", "Li", "F", "F", "F", "F", "F", "F", "F", "F", "F", "F", "Li", "Li", "Li", "Li", "Li", "Li", "Li", "Li", "Li", "Li", "F", "F", "F", "F", "F", "F", "F", "F", "F", "F", "Li", "Li", "Li", "Li", "Li", "Li", "Li", "Li", "Li", "Li", "Cu", "Cu", "Cu", "Cu", "Cu", "Cu", "Au", "Au", "Au", "Au", "Au", "Au", "Cu", "Cu", "Cu", "Cu", "Cu", "Cu", "Au", "Au", "Au", "Au", "Au", "Au", "Cu", "Cu", "Cu", "Cu", "Cu", "Cu", "Au", "Au", "Au", "Au", "Au", "Au", "Cu", "Cu", "Cu", "Cu", "Cu", "Cu", "Au", "Au", "Au", "Au", "Au", "Au"], "positions_angstrom": [[-4.215, 4.216, 5.5], [-4.215, 7.026, 5.5], [-4.215, 9.835, 5.5], [-1.405, 4.216, 5.5], [-1.405, 7.026, 5.5], [-4.215, 1.407, 5.5], [-7.024, 4.216, 5.5], [1.404, 4.216, 5.5], [1.404, 7.026, 5.5], [-1.405, 1.407, 5.5], [-5.619, 2.812, 5.559], [-5.619, 5.622, 5.559], [-5.619, 8.431, 5.559], [-2.809, 2.812, 5.559], [-2.809, 5.622, 5.559], [-2.809, 8.431, 5.559], [0.0, 0.003, 5.559], [0.0, 2.812, 5.559], [0.0, 5.622, 5.559], [0.0, 8.431, 5.559], [-5.619, 2.812, 7.512], [-5.619, 5.621, 7.512], [-5.619, 8.43, 7.512], [-2.809, 2.812, 7.512], [-2.809, 5.621, 7.512], [-2.809, 8.43, 7.512], [0.0, 0.002, 7.512], [0.0, 2.812, 7.512], [0.0, 5.621, 7.512], [0.0, 8.43, 7.512], [-4.214, 4.216, 7.5], [-4.214, 7.026, 7.5], [-4.214, 9.835, 7.5], [-1.404, 4.216, 7.5], [-1.404, 7.026, 7.5], [-4.214, 1.407, 7.5], [-7.023, 4.216, 7.5], [1.405, 4.216, 7.5], [1.405, 7.026, 7.5], [-1.404, 1.407, 7.5], [-4.214, 4.214, 9.497], [-4.214, 7.024, 9.497], [-4.214, 9.833, 9.497], [-1.405, 4.214, 9.497], [-1.405, 7.024, 9.497], [-4.214, 1.405, 9.497], [-7.024, 4.214, 9.497], [1.405, 4.214, 9.497], [1.405, 7.024, 9.497], [-1.405, 1.405, 9.497], [-5.619, 2.81, 9.497], [-5.619, 5.619, 9.497], [-5.619, 8.428, 9.497], [-2.81, 2.81, 9.497], [-2.81, 5.619, 9.497], [-2.81, 8.428, 9.497], [0.0, 0.0, 9.497], [0.0, 2.81, 9.497], [0.0, 5.619, 9.497], [0.0, 8.428, 9.497], [-5.602, 2.824, 11.546], [-5.602, 5.608, 11.549], [-5.618, 8.422, 11.526], [-2.828, 2.825, 11.547], [-2.829, 5.609, 11.545], [-2.811, 8.43, 11.525], [2.81, 8.427, 11.516], [-0.0, 2.812, 11.513], [-0.003, 5.623, 11.518], [-0.003, 8.436, 11.526], [-4.218, 4.216, 11.441], [-4.217, 7.025, 11.484], [-4.217, 9.832, 11.491], [-1.412, 4.218, 11.492], [-1.408, 7.028, 11.49], [-1.408, 9.835, 11.492], [-7.024, 4.213, 11.49], [1.406, 4.216, 11.49], [1.401, 7.024, 11.483], [-1.414, 1.405, 11.489], [-4.218, 4.217, 13.801], [-4.203, 7.03, 13.593], [-4.218, 9.837, 13.532], [-1.407, 4.217, 13.536], [-1.406, 7.028, 13.536], [-1.419, 9.834, 13.586], [-7.031, 4.218, 13.537], [-7.032, 7.029, 13.546], [1.404, 7.026, 13.558], [-1.403, 1.405, 13.538], [-5.632, 2.803, 13.498], [-5.632, 5.623, 13.507], [-5.626, 8.43, 13.474], [-2.804, 2.809, 13.502], [-2.806, 5.632, 13.497], [-2.814, 8.431, 13.466], [2.809, 8.426, 13.441], [-0.005, 2.811, 13.428], [-0.008, 5.625, 13.445], [0.001, 8.43, 13.472], [-2.359, 9.849, 16.479], [-6.606, 11.235, 16.51], [-3.334, 7.029, 16.474], [-7.515, 8.457, 16.511], [-4.249, 4.225, 16.352], [-8.465, 5.631, 16.537], [-4.928, 9.148, 16.433], [-9.172, 10.534, 16.429], [-5.897, 6.331, 16.445], [-10.077, 7.733, 16.426], [-4.02, 11.948, 16.422], [-8.203, 13.349, 16.45], [-4.327, 10.509, 18.626], [-8.563, 11.894, 18.628], [-5.267, 7.693, 18.626], [-9.497, 9.089, 18.628], [-6.219, 4.875, 18.625], [-10.418, 6.29, 18.632], [-2.699, 8.391, 18.671], [-6.905, 9.796, 18.692], [-3.644, 5.565, 18.644], [-7.84, 6.994, 18.692], [-1.752, 11.221, 18.646], [-5.98, 12.599, 18.691], [-2.046, 9.737, 20.848], [-6.261, 11.142, 20.848], [-2.983, 6.928, 20.848], [-7.197, 8.333, 20.848], [-3.92, 4.118, 20.848], [-8.134, 5.523, 20.848], [-4.622, 9.035, 20.848], [-8.836, 10.44, 20.848], [-5.558, 6.225, 20.848], [-9.773, 7.63, 20.848], [-3.685, 11.844, 20.848], [-7.9, 13.249, 20.848], [-3.704, 10.29, 23.064], [-7.919, 11.695, 23.064], [-4.641, 7.48, 23.064], [-8.855, 8.885, 23.064], [-5.578, 4.671, 23.064], [-9.792, 6.076, 23.064], [-2.066, 8.183, 23.064], [-6.28, 9.588, 23.064], [-3.002, 5.373, 23.064], [-7.216, 6.778, 23.064], [-1.129, 10.992, 23.064], [-5.343, 12.397, 23.064]]}, "structure_relaxed_by_DFT": {"cell_angstrom": [[2.81, 8.428, 0.0], [-8.428, 2.81, 0.0], [0.0, 0.0, 28.564]], "elements": ["F", "F", "F", "F", "F", "F", "F", "F", "F", "F", "Li", "Li", "Li", "Li", "Li", "Li", "Li", "Li", "Li", "Li", "F", "F", "F", "F", "F", "F", "F", "F", "F", "F", "Li", "Li", "Li", "Li", "Li", "Li", "Li", "Li", "Li", "Li", "F", "F", "F", "F", "F", "F", "F", "F", "F", "F", "Li", "Li", "Li", "Li", "Li", "Li", "Li", "Li", "Li", "Li", "F", "F", "F", "F", "F", "F", "F", "F", "F", "F", "Li", "Li", "Li", "Li", "Li", "Li", "Li", "Li", "Li", "Li", "F", "F", "F", "F", "F", "F", "F", "F", "F", "F", "Li", "Li", "Li", "Li", "Li", "Li", "Li", "Li", "Li", "Li", "Cu", "Cu", "Cu", "Cu", "Cu", "Cu", "Au", "Au", "Au", "Au", "Au", "Au", "Cu", "Cu", "Cu", "Cu", "Cu", "Cu", "Au", "Au", "Au", "Au", "Au", "Au", "Cu", "Cu", "Cu", "Cu", "Cu", "Cu", "Au", "Au", "Au", "Au", "Au", "Au", "Cu", "Cu", "Cu", "Cu", "Cu", "Cu", "Au", "Au", "Au", "Au", "Au", "Au"], "positions_angstrom": [[-4.215, 4.216, 5.5], [-4.215, 7.026, 5.5], [-4.215, 9.835, 5.5], [-1.405, 4.216, 5.5], [-1.405, 7.026, 5.5], [-4.215, 1.407, 5.5], [-7.024, 4.216, 5.5], [1.404, 4.216, 5.5], [1.404, 7.026, 5.5], [-1.405, 1.407, 5.5], [-5.619, 2.812, 5.559], [-5.619, 5.622, 5.559], [-5.619, 8.431, 5.559], [-2.809, 2.812, 5.559], [-2.809, 5.622, 5.559], [-2.809, 8.431, 5.559], [0.0, 0.003, 5.559], [0.0, 2.812, 5.559], [0.0, 5.622, 5.559], [0.0, 8.431, 5.559], [-5.619, 2.812, 7.512], [-5.619, 5.621, 7.512], [-5.619, 8.43, 7.512], [-2.809, 2.812, 7.512], [-2.809, 5.621, 7.512], [-2.809, 8.43, 7.512], [0.0, 0.002, 7.512], [0.0, 2.812, 7.512], [0.0, 5.621, 7.512], [0.0, 8.43, 7.512], [-4.214, 4.216, 7.5], [-4.214, 7.026, 7.5], [-4.214, 9.835, 7.5], [-1.404, 4.216, 7.5], [-1.404, 7.026, 7.5], [-4.214, 1.407, 7.5], [-7.023, 4.216, 7.5], [1.405, 4.216, 7.5], [1.405, 7.026, 7.5], [-1.404, 1.407, 7.5], [-4.214, 4.214, 9.497], [-4.214, 7.024, 9.497], [-4.214, 9.833, 9.497], [-1.405, 4.214, 9.497], [-1.405, 7.024, 9.497], [-4.214, 1.405, 9.497], [-7.024, 4.214, 9.497], [1.405, 4.214, 9.497], [1.405, 7.024, 9.497], [-1.405, 1.405, 9.497], [-5.619, 2.81, 9.497], [-5.619, 5.619, 9.497], [-5.619, 8.428, 9.497], [-2.81, 2.81, 9.497], [-2.81, 5.619, 9.497], [-2.81, 8.428, 9.497], [0.0, 0.0, 9.497], [0.0, 2.81, 9.497], [0.0, 5.619, 9.497], [0.0, 8.428, 9.497], [-5.616, 2.812, 11.484], [-5.615, 5.619, 11.492], [-5.62, 8.424, 11.488], [-2.814, 2.81, 11.49], [-2.814, 5.618, 11.484], [-2.81, 8.429, 11.478], [2.808, 8.426, 11.479], [0.0, 2.81, 11.474], [0.002, 5.622, 11.479], [0.0, 8.432, 11.488], [-4.215, 4.215, 11.509], [-4.213, 7.023, 11.494], [-4.216, 9.83, 11.485], [-1.407, 4.216, 11.481], [-1.403, 7.029, 11.484], [-1.405, 9.835, 11.492], [-7.021, 4.213, 11.482], [1.408, 4.217, 11.487], [1.405, 7.024, 11.493], [-1.407, 1.402, 11.486], [-4.216, 4.216, 13.528], [-4.197, 7.021, 13.503], [-4.214, 9.829, 13.463], [-1.403, 4.217, 13.461], [-1.405, 7.03, 13.464], [-1.42, 9.839, 13.5], [-7.028, 4.212, 13.466], [-7.03, 7.025, 13.485], [1.405, 7.023, 13.501], [-1.397, 1.402, 13.481], [-5.631, 2.808, 13.444], [-5.625, 5.621, 13.459], [-5.62, 8.422, 13.455], [-2.801, 2.808, 13.454], [-2.796, 5.623, 13.438], [-2.809, 8.431, 13.43], [2.817, 8.422, 13.43], [0.0, 2.809, 13.41], [-0.009, 5.625, 13.429], [0.002, 8.435, 13.456], [-2.417, 9.879, 16.461], [-6.664, 11.254, 16.486], [-3.391, 7.036, 16.451], [-7.57, 8.473, 16.491], [-4.302, 4.244, 16.411], [-8.524, 5.65, 16.519], [-4.971, 9.163, 16.474], [-9.224, 10.55, 16.463], [-5.941, 6.345, 16.477], [-10.129, 7.748, 16.456], [-4.061, 11.968, 16.451], [-8.258, 13.364, 16.482], [-4.311, 10.504, 18.63], [-8.544, 11.884, 18.632], [-5.254, 7.683, 18.631], [-9.475, 9.086, 18.631], [-6.2, 4.866, 18.628], [-10.402, 6.285, 18.632], [-2.69, 8.385, 18.633], [-6.89, 9.79, 18.657], [-3.627, 5.569, 18.631], [-7.829, 6.986, 18.659], [-1.74, 11.204, 18.637], [-5.968, 12.593, 18.655], [-2.029, 9.728, 20.8], [-6.243, 11.133, 20.8], [-2.965, 6.918, 20.8], [-7.179, 8.323, 20.8], [-3.902, 4.109, 20.8], [-8.116, 5.514, 20.8], [-4.604, 9.026, 20.8], [-8.818, 10.43, 20.8], [-5.54, 6.216, 20.8], [-9.755, 7.621, 20.8], [-3.668, 11.835, 20.8], [-7.882, 13.24, 20.8], [-3.687, 10.281, 23.016], [-7.901, 11.686, 23.016], [-4.623, 7.471, 23.016], [-8.837, 8.876, 23.016], [-5.56, 4.662, 23.016], [-9.774, 6.066, 23.016], [-2.048, 8.174, 23.016], [-6.262, 9.578, 23.016], [-2.984, 5.364, 23.016], [-7.198, 6.769, 23.016], [-1.111, 10.983, 23.016], [-5.326, 12.388, 23.016]]}, "run_times": ["search of a film's placings with PET-MAD (148 atoms): 191 s on 16 vCPUs (AMD EPYC).", "r²SCAN+rVV10 relaxation of a slab, 5 runs (48 to 148 atoms): 31 to 289 s each on 16 vCPUs (AMD EPYC).", "r²SCAN+rVV10 levels of a slab (148 atoms): 98 s on 16 vCPUs (AMD EPYC)."]}